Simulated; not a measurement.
{"formula": "Y5GaTe5", "space_group": "C2/m", "property": "band gap", "method": {"name": "HSE06, without phonons or spin–orbit coupling, but for the values that name the coupling", "program": "dft", "known_error": "In our tests HSE06 closed several narrow gaps, of up to 0.3 eV, and an optical one of 0.75 eV. A zero can also be false where the real crystal has a lower symmetry."}, "notes": ["The calculation keeps the crystal's symmetry, so it could miss a gap that needs orbitals or charges to order, or atoms to pair."], "values": {"band_gap_eV": 0.0, "band_gap_with_spin_orbit_eV": 0.0}, "structure": {"cell": {"a": 13.724, "b": 6.101, "c": 8.588, "beta": 108.64}, "sites": [["Y", "2a", 0, 0, 0], ["Y", "4i", 0.3433, 0, 0.6805], ["Y", "4i", 0.344, 0, 0.1611], ["Ga", "2b", 0, 0.5, 0], ["Te", "2d", 0, 0.5, 0.5], ["Te", "4i", 0.1656, 0, 0.828], ["Te", "4i", 0.1741, 0, 0.3354]], "relaxed_in": "r²SCAN+rVV10", "starting_structure": "a calculated one from the Alexandria database"}, "ground_state": {"method": "r²SCAN+rVV10", "program": "dft", "energy_above_hull_meV_per_atom": 36, "band_gap_eV": 0.0, "band_gap_with_spin_orbit_eV": 0.0, "magnetic_order": "none"}, "notes_on_the_results": {"notes": ["The valence and conduction bands overlap, by at least 0.27 eV.", "When HSE06 is made self-consistent with spin–orbit coupling, any gap is still under 0.05 eV."]}, "run_times": {"this_property": ["HSE06 single point with band energies (11 atoms, 50 k-points, bands at 2 k-points): 5.2 min on 16 vCPUs (Intel Xeon).", "HSE06+SOC single point with band energies (11 atoms, 50 k-points, bands at 1 k-point): 26 min on 32 vCPUs (AMD EPYC).", "Together these used 15 vCPU-hours."]}}